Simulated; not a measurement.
{"formula": "Ba2LaF7", "space_group": "P2_1/c", "property": "refractive index and optical absorption", "method": {"name": "r²SCAN by independent particles, moved to HSE06's gap, without excitons, local fields, phonons or spin–orbit coupling", "program": "dft", "known_error": "In our tests on 54 crystals with direct gaps over 1.2 eV, it missed the refractive index measured below the gap by 3% on average, while Abbe numbers were about a quarter too high, and absorption near the edge was often only half the measured."}, "notes": ["r²SCAN misplaces the f levels of La, so the transitions from or to them are unreliable.", "The onsets rest on HSE06's gap, which is too narrow in such halides, and leave out excitons, which lower a real edge and so take back part of that error. In our tests on five, that gap lay from 1.5 eV under the measured edge of absorption to 0.3 above it.", "The remaining notes are on the crystal's structure and ground state.", "The gap of a halide in r²SCAN is typically 25 to 35% too narrow, by our tests."], "caution": "Some of these results are doubtful; see the notes after them.", "structure": {"cell": {"a": 5.538, "b": 13.332, "c": 8.917, "beta": 90.87}, "sites": [["Ba", "4e", 0.248, 0.0817, 0.3697], ["Ba", "4e", 0.2404, 0.7365, 0.3908], ["La", "4e", 0.2723, 0.0908, 0.8565], ["F", "4e", 0.0155, 0.2628, 0.3598], ["F", "4e", 0.0102, 0.093, 0.63], ["F", "4e", 0.248, 0.5708, 0.2349], ["F", "4e", 0.2506, 0.1596, 0.1033], ["F", "4e", 0.2829, 0.546, 0.5548], ["F", "4e", 0.5053, 0.0933, 0.6267], ["F", "4e", 0.499, 0.7578, 0.1421]], "relaxed_in": "r²SCAN", "starting_structure": "a guess, made by putting other elements into another crystal's structure, and relaxing or resizing it with learned potentials"}, "values": {"refractive_index_at_long_wavelengths": 1.56, "electronic_permittivity": 2.42, "refractive_index_at_589_nm": 1.57, "refractive_index_at_589_nm_by_polarisation": {"at 4° from a": 1.55, "along b": 1.57, "nearly perpendicular to the ab plane": 1.57}, "birefringence_at_long_wavelengths": 0.022, "birefringence_at_589_nm": 0.023, "abbe_number": 95, "onset_of_direct_absorption_at_1_per_μm_eV": 8.92, "onset_above_band_gap_eV": 0.12, "onset_of_direct_absorption_at_10_per_μm_eV": 9.19, "direct_absorption_at_589_nm_per_μm": 0, "efficiency_of_an_ideal_solar_cell_0.5_μm_thick_by_direct_absorption_percent": 0.0}, "ground_state": {"method": "r²SCAN", "program": "dft", "energy_above_hull_meV_per_atom": 25, "magnetic_order": "none"}, "notes_on_the_results": {"notes": ["Every transition is moved up by 1.85 eV, which makes the least direct gap 8.79 eV, as in HSE06. That is also its band gap.", "The transition across r²SCAN's least direct gap, at Γ, is forbidden or nearly so: its Kane energy 2|p|²/m is under 0.01 eV. The first transition at that point whose mean Kane energy is 1 eV or more lies 0.90 eV higher.", "Some polarisation reaches 1 per μm at 8.88 eV, and at 9.01 eV all of them do, a spread of 0.14 eV. The first polarisation lies at 12° from a and the last nearly perpendicular to the ab plane, 74° apart.", "Up to 16 eV, the mean ε₂, smoothed by 0.1 eV, has peaks of 0.74 at 9.6 eV and 4.2 at 12.7 eV.", "Spin–orbit coupling, which is left out, narrows the band gap by 0.08 eV, and may move the onsets by as much.", "The remaining notes are on the crystal's structure and ground state.", "The crystal's relaxation moved far from the starting structure."]}, "run_times": {"this_property": ["HSE06 single point with band energies (40 atoms, 12 k-points, bands at 6 k-points): 32 s on 32 vCPUs (AMD EPYC).", "r²SCAN single point with independent-particle optics (40 atoms, 36 k-points, 18-point k-mesh for the optics, 401 bands, k·p interpolation between the k-points): 1.7 min on 16 vCPUs (AMD EPYC).", "r²SCAN single point with independent-particle optics (40 atoms, 36 k-points, 1 k-point for the optics, 186 empty bands): 43 s on 16 vCPUs (AMD EPYC).", "Together these used 56 vCPU-minutes."]}}